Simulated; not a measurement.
{"formula": "Er7FeI12", "space_group": "R-3", "property": "refractive index and optical absorption", "method": {"name": "r²SCAN+rVV10 by independent particles, moved to HSE06's gap, without excitons, local fields, phonons or spin–orbit coupling", "program": "our DFT code", "known_error": "We have no test on magnets or with 4f electrons held in the core, and in our tests on 54 other crystals with direct gaps over 1.2 eV, it missed the refractive index measured below the gap by 3% on average."}, "notes": ["Spin–orbit coupling, which is left out, may change the gap and this spectrum.", "HSE06 can hold up moments and open a false gap in a compound that is really a metal, as many with one d electron or a mixed valence are.", "The onsets share the error of HSE06's gap. In our tests on 44 magnetic insulators of 3d metals, HSE06 missed the measured gap, mostly an edge of absorption, by 0.7 eV on average, and was usually too wide.", "Coordinates of k are in the reciprocal axes of the conventional cell.", "The remaining notes are on the crystal's structure and ground state.", "Er is calculated as trivalent, with its 4f electrons held in the core, so their moment and levels are left out. Its PAW file is pslibrary's, regenerated with an added f projector that was set by agreement with VASP.", "Without a U, the gap in r²SCAN+rVV10 of a compound with moments on an open d shell can be several times too narrow.", "r²SCAN+rVV10 can choose the wrong magnetic order, or give one to a crystal that really has none."], "caution": "Some of these results are doubtful; see the notes after them.", "structure": {"cell": {"a": 15.222, "c": 10.556}, "sites": [["Er", "3a", 0, 0, 0], ["Er", "18f", 0.0431, 0.1555, 0.3653], ["Fe", "3b", 0, 0, 0.5], ["I", "18f", 0.0166, 0.5868, 0.1607], ["I", "18f", 0.0507, 0.1805, 0.8378]], "relaxed_in": "r²SCAN+rVV10", "starting_structure": "a calculated one from the Materials Project"}, "values": {"refractive_index_at_long_wavelengths": 2.74, "electronic_permittivity": 7.51, "refractive_index_at_589_nm": 2.81, "refractive_index_at_589_nm_by_polarisation": {"across c": 2.83, "along c": 2.77}, "birefringence_at_long_wavelengths": 0.232, "birefringence_at_589_nm": 0.195, "abbe_number": null, "onset_of_direct_absorption_at_1_per_μm_eV": 0.59, "onset_above_band_gap_eV": 0.07, "onset_of_direct_absorption_at_10_per_μm_eV": 2.21, "direct_absorption_at_589_nm_per_μm": 4.8, "efficiency_of_an_ideal_solar_cell_0.5_μm_thick_by_direct_absorption_percent": 14.0}, "ground_state": {"method": "r²SCAN+rVV10", "program": "our DFT code", "energy_above_hull_meV_per_atom": 0, "magnetic_order_without_4f_moments": "ferrimagnetic", "kind_of_order_is_decided_in_this_method": false}, "notes_on_the_results": {"notes": ["Every transition is moved up by 0.35 eV, which makes the least direct gap 0.58 eV, as in HSE06. The band gap in HSE06 is 0.52 eV, and without phonons nothing is absorbed between the two.", "The transition across r²SCAN+rVV10's least direct gap, at a point near k = (0.17, 0.17, 0), is weak: its Kane energy 2|p|²/m is 0.05 eV, as a mean over polarisations (0.05 across c and 0.04 along c). No transition at that point up to 3.0 eV higher has a mean Kane energy of 1 eV.", "The polarisations' onsets lie close together: their spread, from where one reaches 1 per μm to where all do, is 0.05 eV.", "Up to 8 eV, the mean ε₂, smoothed by 0.1 eV, has peaks of 3.3 at 0.7 eV, 2.1 at 1.4 eV, 2.6 at 2.3 eV and 5.6 at 4.3 eV.", "Light of 589 nm lies above the direct gap, so the index there is the real part of a complex one, which we haven't tested and which can change fast with the wavelength. The mean index doesn't rise from 656 nm to 486, where it is 2.59 and 2.58, so it has no Abbe number.", "Sunlight (AM1.5G) offers 66.1 mA/cm² above the band gap of 0.52 eV, of which a film 500 nm thick on a mirror, with no reflection at its front, absorbs 58.5 by direct transitions. With only the radiative loss of a perfect absorber with that gap, a film's efficiency would be 14.0%. That is as uncertain as the absorption near the edge.", "The shift exceeds the gap that it corrects, so the strength of the absorption near the edge is uncertain. Where that absorption is strong, the index is uncertain too, even at long wavelengths. In a magnet one shift for all transitions is crude, and those within an ion's own shell, which colour many such crystals, are missing. Its magnetic order, with its orbitals, has less symmetry than the given structure, and so adds to any difference between polarisations. Domains, or warmth, would average that part out. If p, d or f levels of I form a band edge, spin–orbit coupling mixes them, which can brighten a weak or forbidden transition, though not one that parity forbids. The 4f electrons of Er are held in the core, so every transition from or to them is missing, and the real crystal can absorb light below these onsets.", "The order of its spins splits polarisations that the given structure makes alike, so the spread of the onsets is unsure, and the birefringence may owe something to that order.", "Spin–orbit coupling, which is left out, may take much of so narrow a gap or invert it, which would make this spectrum's edge false.", "The remaining notes are on the crystal's structure and ground state.", "The magnetic order is undecided, since the lowest states are too close to rank with confidence.", "The gap depends on the order: in r²SCAN+rVV10 and on the same k-points, another state, with opposed spins and no net moment, has a gap that is 0.07 eV wider.", "A distortion to a lower symmetry strains the crystal by up to 0.3% and shifts atoms by up to 0.06 Å, which is averaged out in the structure that is given."]}, "run_times": {"this_property": ["Our DFT code, HSE06 single point with band energies, 2 runs (20 atoms, 18 k-points, spin-polarised): 42 min (bands at 10 k-points) and 54 min (bands at 16 k-points) on 32 vCPUs (AMD EPYC).", "Our DFT code, PBEsol+U single point, 5 runs (20 atoms, 8 k-points, spin-polarised): 69 s to 2.5 min each on 4 vCPUs (AMD EPYC), summing to 8.6 min.", "Our DFT code, PBEsol+U single point (20 atoms, 8 k-points, spin-polarised): 2.1 min on 16 vCPUs (AMD EPYC).", "Our DFT code, PBEsol+U search for the lowest filling of the orbitals (20 atoms, 8 k-points, spin-polarised, light settings): 4.9 min on 4 vCPUs (AMD EPYC).", "Our DFT code, HSE06 single point (20 atoms, 18 k-points, spin-polarised): 24 min on 32 vCPUs (AMD EPYC).", "Our DFT code, r²SCAN+rVV10 single point with independent-particle optics (20 atoms, 4×4×4 k-mesh, 309 bands, k·p interpolation between the k-points, spin-polarised): 6.2 min on 16 vCPUs (AMD EPYC).", "Our DFT code, r²SCAN+rVV10 single point with independent-particle optics (20 atoms, 4×4×4 k-mesh, 1 k-point for the optics, 67 empty bands, spin-polarised): 4.5 min on 16 vCPUs (AMD EPYC).", "Together these used 68 vCPU-hours."]}}